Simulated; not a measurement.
{"series": "added F (5/4 for each (1×1) cell), on bare (100) faces of the class: group IV", "what_changes": "the material, and with it the slab's cell and thickness", "about": "These values are gathered from the members' own records, and the series may have further members that aren't given here. A pair of members is compared in the methods that have both. The methods disagree on it if two put it in opposite orders, each by more than any stated margin, and it's otherwise too close to tell if one is within that margin. Signs are counted likewise. A percentage is null where the mean size is within the margin. Agreement between methods doesn't show that they're right.", "quantities": [{"quantity": "the mean energy of 1/2 F₂(g) → F(surface), in eV", "methods_and_checks": ["r²SCAN+rVV10, on the lowest structures that a search on learned potentials and DFT's relaxations found. A mean or a change counts from the starting surface. RPBE, rev-vdW-DF2 and HSE06 are single points on the r²SCAN+rVV10 structures and lattice, and of those only rev-vdW-DF2 has dispersion. The cell keeps the untreated lattice, so a modified layer can be strained. Energies have no zero-point, thermal or spin–orbit terms, and none is a barrier. Against measurements, r²SCAN+rVV10 overbound atoms on metals by a mean 12% of their bonds (28% for halogens), where RPBE erred by 5%, and its shifts of levels were off by 38%. Both missed our marks. No binding energy was checked on a semiconductor."], "members": [{"member": "bare Ge(100), with buckled dimers (p(2×2)), at 7.8 per nm²", "note": "Back bonds broken in the cell: 2. Added atoms that lie beneath a neighbour: 0.", "r²SCAN+rVV10": -3.69, "RPBE": -3.2, "rev-vdW-DF2": -3.42, "HSE06": -3.55}, {"member": "bare Si(100), with buckled dimers (p(2×2)), at 8.5 per nm²", "note": "Back bonds broken in the cell: 1. Added atoms that lie beneath a neighbour: 0. Atoms other than H, N, O, S and halogens that lie over 1.2 Å from the starting places that they best match: 1 Si (up to 1.3 Å).", "r²SCAN+rVV10": -4.75, "RPBE": -4.23, "rev-vdW-DF2": -4.48, "HSE06": -4.63}, {"member": "bare Si₀.₅Ge₀.₅(100), with buckled dimers (p(2×2)), at 8.2 per nm²", "note": "Back bonds broken in the cell: 12. Added atoms that lie beneath a neighbour: 0. Atoms other than H, N, O, S and halogens that lie over 1.2 Å from the starting places that they best match: 2 Ge (up to 5.1 Å) and 4 Si (up to 5.0 Å; 1 lifted by over 1.5 Å, and at most 2.6). New bonds among the surface's own atoms: 4 Ge–Ge, 2 Si–Si and 3 Ge–Si.", "r²SCAN+rVV10": -4.54, "RPBE": -4.04, "rev-vdW-DF2": -4.28, "HSE06": -4.4}, {"member": "bare diamond(100), with symmetric dimers (2×1), at 19.8 per nm²", "note": "Back bonds broken in the cell: 6. Added atoms that lie beneath a neighbour: 0. Atoms other than H, N, O, S and halogens that lie over 1.2 Å from the starting places that they best match: 2 C (up to 3.2 Å; 2 lifted by over 1.5 Å, and at most 1.9). New bonds among the surface's own atoms: 2 C–C. Its own record lists a doubt.", "r²SCAN+rVV10": -3.18, "RPBE": -2.6, "rev-vdW-DF2": -2.94, "HSE06": -3.02}], "agreement": {"margin": 0.03, "all methods": {"on_each_member's_sign": {"agree": 4, "disagree": 0}, "on_each_pair's_order": {"agree": 6, "disagree": 0}}, "RPBE against r²SCAN+rVV10": {"on_each_member's_sign": {"agree": 4, "disagree": 0}, "on_each_pair's_order": {"agree": 6, "disagree": 0}, "mean_difference": 0.522, "mean_absolute_difference_as_percent_of_the_mean_size": 12.9, "mean_absolute_difference_in_changes_between_members_as_percent_of_their_mean_size": 5.2}, "rev-vdW-DF2 against r²SCAN+rVV10": {"on_each_member's_sign": {"agree": 4, "disagree": 0}, "on_each_pair's_order": {"agree": 6, "disagree": 0}, "mean_difference": 0.26, "mean_absolute_difference_as_percent_of_the_mean_size": 6.4, "mean_absolute_difference_in_changes_between_members_as_percent_of_their_mean_size": 1.8}, "HSE06 against r²SCAN+rVV10": {"on_each_member's_sign": {"agree": 4, "disagree": 0}, "on_each_pair's_order": {"agree": 6, "disagree": 0}, "mean_difference": 0.14, "mean_absolute_difference_as_percent_of_the_mean_size": 3.5, "mean_absolute_difference_in_changes_between_members_as_percent_of_their_mean_size": 2.2}}}, {"quantity": "the rise of the vacuum level over the slab's inside, in eV", "methods_and_checks": ["r²SCAN+rVV10, on the lowest structures that a search on learned potentials and DFT's relaxations found. A mean or a change counts from the starting surface. RPBE, rev-vdW-DF2 and HSE06 are single points on the r²SCAN+rVV10 structures and lattice, and of those only rev-vdW-DF2 has dispersion. The cell keeps the untreated lattice, so a modified layer can be strained. Energies have no zero-point, thermal or spin–orbit terms, and none is a barrier. Against measurements, r²SCAN+rVV10 overbound atoms on metals by a mean 12% of their bonds (28% for halogens), where RPBE erred by 5%, and its shifts of levels were off by 38%. Both missed our marks. No binding energy was checked on a semiconductor. A rebuilt layer's shift of levels depends on the structure that its search ended in, which all the methods share. In 76 such layers a second search moved it by a mean 22% (0.24 eV) in r²SCAN+rVV10, and by up to 2 eV, with a change of sign. It moved 78 plain overlayers' shifts by a mean 4%, and seven of those by 0.05 to 0.5 eV."], "members": [{"member": "bare Ge(100), with buckled dimers (p(2×2)), at 7.8 per nm²", "r²SCAN+rVV10": 1.93, "RPBE": 1.9, "rev-vdW-DF2": 1.97, "HSE06": 2.1}, {"member": "bare Si(100), with buckled dimers (p(2×2)), at 8.5 per nm²", "r²SCAN+rVV10": 1.2, "RPBE": 1.19, "rev-vdW-DF2": 1.25, "HSE06": 1.36}, {"member": "bare Si₀.₅Ge₀.₅(100), with buckled dimers (p(2×2)), at 8.2 per nm²", "r²SCAN+rVV10": 0.86, "RPBE": 0.88, "rev-vdW-DF2": 0.93, "HSE06": 0.98}, {"member": "bare diamond(100), with symmetric dimers (2×1), at 19.8 per nm²", "note": "Its own record lists a doubt.", "r²SCAN+rVV10": 1.46, "RPBE": 1.33, "rev-vdW-DF2": 1.35, "HSE06": 1.63}], "agreement": {"margin": 0.03, "all methods": {"on_each_member's_sign": {"agree": 4, "disagree": 0}, "on_each_pair's_order": {"agree": 6, "disagree": 0}}, "RPBE against r²SCAN+rVV10": {"on_each_member's_sign": {"agree": 4, "disagree": 0}, "on_each_pair's_order": {"agree": 6, "disagree": 0}, "mean_difference": -0.0375, "mean_absolute_difference_as_percent_of_the_mean_size": 3.5, "mean_absolute_difference_in_changes_between_members_as_percent_of_their_mean_size": 13.5}, "rev-vdW-DF2 against r²SCAN+rVV10": {"on_each_member's_sign": {"agree": 4, "disagree": 0}, "on_each_pair's_order": {"agree": 6, "disagree": 0}, "mean_difference": 0.0125, "mean_absolute_difference_as_percent_of_the_mean_size": 5.0, "mean_absolute_difference_in_changes_between_members_as_percent_of_their_mean_size": 15.9}, "HSE06 against r²SCAN+rVV10": {"on_each_member's_sign": {"agree": 4, "disagree": 0}, "on_each_pair's_order": {"agree": 6, "disagree": 0}, "mean_difference": 0.155, "mean_absolute_difference_as_percent_of_the_mean_size": 11.4, "mean_absolute_difference_in_changes_between_members_as_percent_of_their_mean_size": 4.6}}}]}